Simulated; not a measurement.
{"formula": "Tl2WO4", "space_group": "P-3m1", "property": "band gap under pressure", "method": {"name": "r²SCAN, from cells of slightly less and more volume with the shape and atoms relaxed, at 0 K", "program": "dft", "known_error": "In our tests of r²SCAN on nine mostly stiff crystals without moments, the gap's dE/d ln V was on average 1.0 eV from the measured one and its dE/dP 7 meV per GPa, though a soft crystal's error per GPa can be many times that."}, "notes": ["The slopes leave out spin–orbit coupling, which can change them.", "The remaining notes are on the crystal's structure and ground state.", "A real form can lie above another if it is made at high pressure or temperature. DFT can also misrank two forms, as r²SCAN puts rutile above anatase, and hcp Co above bcc.", "In a wide-gap oxide of Ti, V, Nb, Ta, Mo or W, the gap in r²SCAN is typically 0 to 15% below the measured edge of absorption, by our tests.", "With spin–orbit coupling a gap in r²SCAN is usually too narrow, so it needn't be nearer the real one than the gap without."], "caution": "Some of these results are doubtful; see the notes after them.", "values": {"gap_slope_with_pressure_meV_per_GPa": -118, "gap_slope_with_log_volume_eV": 3.24, "least_direct_gap_slope_with_log_volume_eV": 3.16, "hydrostatic_bulk_modulus_GPa": 27.4}, "structure": {"cell": {"a": 6.226, "c": 8.34}, "sites": [["Tl", "1a", 0, 0, 0], ["Tl", "1b", 0, 0, 0.5], ["Tl", "2d", "1/3", "2/3", 0.1805], ["W", "2d", "1/3", "2/3", 0.6826], ["O", "2d", "1/3", "2/3", 0.4683], ["O", "6i", 0.1786, 0.8214, 0.7566]], "relaxed_in": "r²SCAN", "starting_structure": "a calculated one from the Materials Project"}, "ground_state": {"method": "r²SCAN", "program": "dft", "energy_above_hull_meV_per_atom": 10, "band_gap_eV": 3.58, "band_gap_with_spin_orbit_eV": 3.37, "magnetic_order": "none"}, "notes_on_the_results": {"notes": ["With 2% less and more volume (steps of 0.02 in ln V), and the shape and atoms relaxed, the pressure changes by +0.58 and −0.52 GPa, which is a bulk modulus of 27.4 GPa. Each 1% of volume changes a by 0.36% and c by 0.28%.", "The r²SCAN gap changes by −66 meV when squeezed and by +63 meV when stretched, so dE/d ln V is 3.24 eV and dE/dP is −118.3 meV per GPa.", "The least direct gap changes by −65 meV when squeezed and by +61 meV when stretched, so its dE/d ln V is 3.16 eV and its dE/dP is −115.2 meV per GPa.", "In this method a strain lowers the structure's energy, so it is mechanically unstable, and these results are for it with its symmetry kept.", "The remaining notes are on the crystal's structure and ground state.", "The crystal lies 10 meV per atom above another structure of this formula, one built by analogy with a form of Tl₂MoO₄, in space group C2."]}, "run_times": {"this_property": ["r²SCAN relaxation in a fixed cell, 5 runs (14 atoms, 144 k-points): from 6 s (1 step) to 17 s (6 steps) on 16 vCPUs (AMD EPYC), summing to 51 s.", "r²SCAN single point with band energies, 3 runs (14 atoms, 36 k-points, bands at 39 k-points): 10 s each on 4 vCPUs (AMD EPYC), summing to 30 s.", "Together these used 16 vCPU-minutes."]}}